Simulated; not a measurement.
{"formula": "Ru2ZnSb", "space_group": "Fm-3m", "property": "Bader charges", "method": {"name": "r²SCAN, with Bader's analysis of the density", "program": "our DFT code", "known_error": "In our tests on over 100 crystals, our DFT code's and VASP's mean charges of an element differed by 0.01 e in the median, and by about 0.3 e at most, in perchlorates, where our DFT code's match a calculation with all the electrons."}, "notes": ["A Bader charge is not an oxidation state: in a salt it's usually smaller, and in an alloy it also counts how the atoms share the space.", "Our own script averages the atoms' charges, and gives any maximum of the density on a bond between two like atoms of a non-metal or metalloid to those atoms.", "Electrons between the atoms, as in an electride, count as an atom's unless the density has a maximum there.", "The values leave out spin–orbit coupling."], "structure": {"cell": {"a": 6.185}, "sites": [["Ru", "8c", 0.25, 0.25, 0.25], ["Zn", "4a", 0, 0, 0], ["Sb", "4b", 0.5, 0.5, 0.5]], "relaxed_in": "r²SCAN", "starting_structure": "a calculated one from the Alexandria database"}, "values": {"mean_charges_e": {"Ru": -0.5, "Zn": 0.48, "Sb": 0.51}, "mean_basin_volumes_Å3": {"Ru": 16.4, "Zn": 10.6, "Sb": 15.8}}, "ground_state": {"method": "r²SCAN", "program": "our DFT code", "energy_above_hull_meV_per_atom": 50, "magnetic_order": "none"}, "run_times": {"this_property": ["Our DFT code, r²SCAN single point with Bader charges (4 atoms, 15×15×15 k-mesh): 10 s on 4 vCPUs (AMD EPYC)."]}}